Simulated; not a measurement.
{"material": "amorphous In₆₀Sn₂₄Si₁₆ oxide", "family": "amorphous oxide semiconductors", "design": {"base": "In", "second": "Sn", "second_percent": 24, "third": "Si", "third_percent": 16, "fourth": null, "fourth_percent": 0}, "nominal_atomic_percent": {"In": 22.22, "O": 62.96, "Si": 5.93, "Sn": 8.89}, "method": "One cell of this glass, which learned potentials quenched from the melt and DFT then relaxed. One cell's values scatter about the glass's. Springs kept the hot anions from pairing. So fast a quench leaves more disorder than a real glass has, and the composition may really crystallise or unmix. VASP then calculated the cells in r²SCAN+rVV10 at one k-point, without spin. A cell counts as relaxed if no force is over 0.15 eV/Å. A learned potential proposes how the ions follow a strain or a field, and directions in which it slides are pinned. That can leave one cell's modulus a fifth too high. The moduli are Voigt's averages, an upper bound. Neighbours are counted within 1.32 times the cation's usual distance to its three nearest anions, and their means are over the cations. The mean bond length averages each kind of bond's median. The formation energy is from the elements' crystals and molecules, whose runs had their own cutoff and k-meshes, with no correction. The electrons' responses are plain r²SCAN's. The spectrum is of independent electrons on a finer mesh, with the empty bands raised by HSE06's shift. Tauc's line is fitted where α is 30,000 to 200,000 per cm, and no gap is given where it ends well below the cells' lowest transitions. The index is at 633 nm, from ε∞ in a finite field, with that spectrum's dispersion.", "check_against_measurements": {"summary": "Against measurements on dense films and bulk glasses of oxides and oxynitrides, this method's mean error, and its root-mean-square error in a change, were: density 1% low and 5% (45 cases); Young's modulus 18% low and 21% (29 cases); index 1% high and 3% (34 cases); dielectric constant κ 3% low and 37% (76 cases); Tauc gap 13% low and 23% (31 cases, and 1 with no value). Over amorphous materials of all sorts, they were 1% high and 2% for 50 bond lengths, and 1% high and 13% for 53 coordination numbers. No formation energy or thermal conductivity was compared.", "properties": {"density": {"bar": "met", "least_change_taken_as_resolved": "12%"}, "Young's modulus": {"bar": "missed, with an error in a change of 21% (23% among films), against a bar of 11% and 64% for predicting no change", "least_change_taken_as_resolved": "26%"}, "refractive index": {"bar": "missed, with an error in a change of 4.1% among films, against a bar of 3.5% and 19% for predicting no change", "least_change_taken_as_resolved": "7%"}, "dielectric constant κ": {"bar": "missed, with an error in a change of 37% (45% among films), against a bar of 15% and 90% for predicting no change", "least_change_taken_as_resolved": "57%"}, "mean bond length": {"bar": "missed, with an error in a change of 2.7% among films, against a bar of 2% and 22% for predicting no change", "least_change_taken_as_resolved": "4%"}, "mean coordination number": {"bar": "missed, with an error in a change of 13% (15% among films), against a bar of 10% and 69% for predicting no change", "least_change_taken_as_resolved": "17%"}}}, "atoms_in_the_cell": {"In": 22, "O": 61, "Si": 5, "Sn": 9}, "density_g_per_cm3": 6.031, "youngs_modulus_gpa": 86.962, "mean_coordination": 5.333, "mean_bond_length_angstrom": 2.073, "formation_energy_ev_per_atom": -1.922, "bulk_modulus_gpa": 91.597, "shear_modulus_gpa": 32.406, "failures": [], "structure_from_the_learned_potential": {"cubic_cell_side_angstrom": 10.907, "positions_angstrom": {"In": [[2.546, 3.828, 6.178], [0.26, 2.725, 3.232], [3.819, 2.436, 2.542], [2.557, 7.341, 7.833], [7.679, 7.853, 8.582], [5.29, 5.502, 7.611], [6.415, 2.318, 0.885], [8.256, 4.298, 2.951], [1.342, 7.519, 0.126], [2.878, 5.226, 3.191], [5.297, 8.573, 5.778], [8.186, 7.769, 1.258], [2.075, 7.748, 4.63], [9.171, 2.224, 9.566], [0.077, 1.89, 6.598], [8.456, 4.198, 7.213], [5.805, 1.585, 7.792], [10.757, 5.534, 5.409], [10.855, 9.935, 9.266], [3.121, 10.756, 4.762], [1.928, 0.065, 0.979], [4.005, 5.45, 0.001]], "O": [[6.775, 1.527, 9.606], [7.148, 8.57, 6.721], [5.906, 8.095, 1.599], [2.612, 4.058, 10.165], [9.812, 8.404, 8.245], [5.458, 6.387, 5.726], [3.25, 0.421, 2.608], [5.742, 1.231, 5.78], [1.478, 3.036, 7.766], [2.033, 5.643, 5.066], [10.232, 7.08, 1.144], [10.322, 4.724, 2.624], [8.623, 9.762, 0.975], [0.693, 9.474, 0.224], [3.75, 9.851, 0.485], [2.724, 1.173, 6.247], [0.905, 7.629, 6.558], [0.535, 3.49, 5.192], [3.975, 2.35, 8.583], [4.883, 9.9, 4.055], [9.598, 10.066, 3.505], [7.446, 6.044, 7.547], [0.72, 0.418, 8.001], [0.293, 1.074, 1.8], [1.352, 9.659, 4.047], [6.248, 3.637, 6.865], [1.574, 6.088, 1.671], [9.089, 0.069, 9.353], [2.068, 3.418, 2.465], [6.726, 7.909, 4.173], [3.26, 8.895, 5.992], [4.606, 5.12, 1.931], [4.678, 7.651, 8.152], [9.042, 2.299, 3.145], [9.126, 2.252, 7.419], [9.444, 7.3, 5.822], [10.424, 5.033, 7.462], [3.422, 7.36, 10.568], [8.402, 1.505, 0.612], [10.73, 3.357, 10.222], [2.365, 9.321, 8.839], [10.383, 9.76, 6.004], [6.173, 0.187, 1.147], [3.767, 7.18, 3.429], [5.815, 2.225, 2.956], [4.599, 10.671, 8.392], [3.852, 3.464, 4.591], [0.205, 6.948, 3.734], [6.411, 4.654, 3.942], [2.364, 1.253, 10.166], [4.362, 2.601, 0.416], [0.221, 0.972, 4.713], [6.497, 9.1, 9.825], [1.163, 6.443, 9.279], [5.699, 5.09, 9.745], [3.209, 5.299, 7.587], [7.805, 6.587, 10.371], [7.249, 4.228, 0.845], [8.088, 4.071, 9.315], [7.721, 6.264, 2.5], [8.655, 4.966, 5.159]], "Si": [[3.326, 2.586, 10.052], [10.819, 10.304, 4.532], [7.269, 5.025, 10.316], [10.332, 8.298, 6.692], [0.042, 6.196, 2.303]], "Sn": [[4.973, 9.82, 2.093], [9.304, 0.515, 2.105], [7.534, 6.742, 5.58], [5.727, 6.547, 3.026], [2.711, 0.453, 8.138], [4.374, 9.0, 9.63], [7.46, 10.72, 10.5], [0.78, 4.494, 8.974], [5.803, 3.009, 4.904]]}}, "structure_relaxed_by_dft": {"cubic_cell_side_angstrom": 10.906, "positions_angstrom": {"In": [[2.561, 3.819, 6.19], [0.265, 2.725, 3.227], [3.831, 2.45, 2.549], [2.546, 7.322, 7.848], [7.669, 7.859, 8.571], [5.29, 5.51, 7.619], [6.414, 2.315, 0.874], [8.25, 4.294, 2.946], [1.34, 7.536, 0.129], [2.876, 5.234, 3.198], [5.292, 8.599, 5.78], [8.193, 7.767, 1.26], [2.086, 7.748, 4.646], [9.15, 2.209, 9.551], [0.072, 1.897, 6.591], [8.446, 4.197, 7.206], [5.812, 1.588, 7.783], [10.767, 5.527, 5.415], [10.86, 9.937, 9.249], [3.105, 10.774, 4.748], [1.925, 0.072, 0.986], [3.981, 5.44, 0.002]], "O": [[6.77, 1.518, 9.604], [7.148, 8.58, 6.707], [5.91, 8.088, 1.583], [2.589, 4.044, 10.175], [9.803, 8.4, 8.238], [5.437, 6.412, 5.74], [3.231, 0.449, 2.62], [5.776, 1.221, 5.772], [1.467, 3.034, 7.771], [2.069, 5.646, 5.09], [10.239, 7.094, 1.155], [10.321, 4.715, 2.606], [8.616, 9.761, 0.985], [0.684, 9.488, 0.224], [3.739, 9.841, 0.505], [2.752, 1.193, 6.25], [0.898, 7.608, 6.561], [0.549, 3.493, 5.186], [3.988, 2.365, 8.574], [4.886, 9.92, 4.057], [9.598, 10.069, 3.503], [7.444, 6.046, 7.54], [0.723, 0.421, 7.982], [0.284, 1.076, 1.794], [1.358, 9.642, 4.021], [6.236, 3.641, 6.868], [1.583, 6.084, 1.663], [9.079, 0.048, 9.343], [2.072, 3.427, 2.471], [6.715, 7.906, 4.163], [3.249, 8.923, 6.002], [4.602, 5.114, 1.936], [4.676, 7.652, 8.158], [9.035, 2.296, 3.165], [9.109, 2.243, 7.4], [9.434, 7.299, 5.805], [10.418, 5.027, 7.465], [3.42, 7.36, 10.574], [8.401, 1.502, 0.612], [10.697, 3.354, 10.224], [2.355, 9.309, 8.845], [10.404, 9.749, 5.994], [6.162, 0.179, 1.148], [3.765, 7.205, 3.411], [5.838, 2.242, 2.95], [4.6, 10.665, 8.397], [3.869, 3.45, 4.601], [0.225, 6.924, 3.741], [6.411, 4.677, 3.965], [2.384, 1.236, 10.153], [4.361, 2.611, 0.418], [0.265, 0.965, 4.71], [6.488, 9.098, 9.818], [1.156, 6.434, 9.297], [5.693, 5.106, 9.757], [3.211, 5.29, 7.612], [7.823, 6.586, 10.365], [7.256, 4.224, 0.849], [8.068, 4.06, 9.307], [7.722, 6.256, 2.49], [8.663, 4.956, 5.153]], "Si": [[3.33, 2.584, 10.045], [10.83, 10.299, 4.52], [7.268, 5.025, 10.319], [10.322, 8.289, 6.684], [0.05, 6.187, 2.298]], "Sn": [[4.978, 9.804, 2.099], [9.295, 0.523, 2.112], [7.522, 6.733, 5.569], [5.724, 6.545, 3.01], [2.714, 0.447, 8.131], [4.367, 8.999, 9.637], [7.456, 10.709, 10.502], [0.768, 4.485, 8.985], [5.821, 3.005, 4.903]]}}, "run_times": ["melt and quench on the learned potential PET-MAD-S 1.6 (with VASP's single points, to correct its pressure), 6 runs (97 to 100 atoms): 2,034 to 6,425 s each on 16 vCPUs (AMD EPYC, Intel Xeon).", "r²SCAN+rVV10 relaxation in VASP, 6 runs (97 to 100 atoms): 807 to 2,892 s each on 16 vCPUs (AMD EPYC, Intel Xeon).", "r²SCAN response to a field in VASP, 4 runs (97 to 100 atoms): 1,169 to 2,868 s each on 16 vCPUs (AMD EPYC, Intel Xeon).", "r²SCAN+rVV10 force constants in VASP, 4 runs (97 to 100 atoms): 720 to 1,158 s each on 16 vCPUs (AMD EPYC, Intel Xeon).", "r²SCAN+rVV10 elastic constants in VASP, 6 runs (97 to 100 atoms): 1,210 to 1,566 s each on 16 vCPUs (AMD EPYC, Intel Xeon).", "HSE06 levels in VASP, 4 runs (97 to 100 atoms): 202 to 314 s each on 16 vCPUs (AMD EPYC, Intel Xeon).", "r²SCAN optical spectrum in VASP, 4 runs (97 to 100 atoms): 1,025 to 1,835 s each on 16 vCPUs (AMD EPYC, Intel Xeon)."]}